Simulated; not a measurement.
{"title": "SiHCl₃(g) → SiHCl₂* + Cl*, at the two atoms of one dimer (bare Si and bare Ga) on otherwise H-covered Si(001)-2×1", "sort": "dissociative adsorption", "process": "epitaxy on Si from the vapour, or its doping, pretreatment or contamination", "equation": "SiHCl₃(g) → SiHCl₂* + Cl*", "surface": "H-covered Si(001)-2×1: rows of dimers, eight to a cell. Each dangling bond bears H, except at the reacting site. The site is the two atoms of one dimer (Si and Ga), which are bare. What it costs to uncover a site isn't counted. In the equation, * marks a group on the surface.", "molecules": ["trichlorosilane"], "series": [{"series": "dissociative adsorption, as the site's atoms change (reaction: SiHCl₃(g) → SiHCl₂* + Cl*; crystal: Si; face: (001)-2×1; cover of the other sites: H; site: the two atoms of one dimer)", "what_changes": "the site's atoms", "here": "at the two atoms of one dimer (bare Si and bare Ga)"}, {"series": "dissociative adsorption, as the reaction changes (crystal: Si; face: (001)-2×1; cover of the other sites: H; at the two atoms of one dimer (bare Si and bare Ga))", "what_changes": "the reaction", "here": "SiHCl₃(g) → SiHCl₂* + Cl*"}], "method": {"slab": "The slab has 7 atomic layers, and was built at the bulk's r²SCAN+rVV10 lattice constants. Its lowest two layers are held, as is the underside's ending of H. The top's reconstruction and cover were chosen, and weren't tested against others. For this record DFT relaxed all but the 64 held atoms of the slab's 158 (GaSi₁₁₁H₄₆), in a periodic cell of 15.37 by 15.37 Å at 90° (2.36 nm²) that is 27.5 Å high.", "dft": "Plane-wave PAW DFT in our DFT code, with a cutoff of 510 eV (around which the plane waves fade out), the single k-point (0.25, 0.25), Gaussian smearing of 0.02 eV and a dipole correction. Each gas is one molecule in a box, at the same cutoff. Structures were converged on r²SCAN+rVV10's own forces, to 0.03 eV/Å unless a doubt says otherwise, by our optimiser, in which a learned potential only chooses the next point. Each energy is then a single point with a search for lower electronic states, magnetic ones included. The values in HSE06-D3(BJ), rev-vdW-DF2 and RPBE are such single points on r²SCAN+rVV10's structures, and not those methods' own minima or saddles. RPBE has no dispersion term, so can put a state that dispersion binds, as it does a large adsorbed molecule, far too high.", "search": "Paths were searched with the potential PET-MAD (PET-MAD-S 1.6, learned from r²SCAN without spin), with D3(BJ) added. From 2 choices of reacting atoms it relaxed 112 poses with the bonds half made, tried to climb from 18 of them to saddles, and drove the bonds from 10 other starts, and found 8 paths, repeats included. The choices were of these sorts: SiHCl₂ goes to the Si atom and Cl to the Ga atom; SiHCl₂ goes to the Ga atom and Cl to the Si atom. 3 of the lowest paths were then tried in DFT. The record gives one that runs downhill from the gas if there is one, and otherwise the lowest, preferring those without side reactions. Each saddle has a negative curvature in DFT, and was followed down on both sides. A lower path, or another reaction altogether, may exist. Any barrier between the gas and the path's start wasn't searched for in DFT.", "clusters": "A value “on a cluster” is the slab's in HSE06-D3(BJ), plus the named method's less HSE06-D3(BJ)'s on H13Cl3GaSi9, which is cut from each structure around the reacting atoms, with H on its 12 cut bonds. A gas is its own cluster. Those runs are our DFT code's, all-electron and scalar-relativistic, with the functionals in x2c-TZVPPall with added diffuse functions, and with no counterpoise correction. Whatever the cluster leaves out, such as most of a molecule's binding by dispersion, stays the hybrid's. As a test of the cut, the change from r²SCAN+rVV10 to HSE06-D3(BJ) in the barrier differs by 0.00 eV between cluster and slab, or 1% of that value.", "zero_point_terms": "They are harmonic, from the vibrations of 11 atoms at and around the reacting bonds, with all the others held. Each is for r²SCAN+rVV10's own states, and needn't suit a method whose value is between others.", "warnings": "The optimiser's points go through the program's interface for dynamics, which can warn of a trajectory's energy whenever the search jumps to an unrelated structure. A real change of electronic state at a given structure shows against its single point, and is then listed as a doubt."}, "known_errors": ["This sort of step missed our check against measurements. Against 3 measured activation energies of hydrides' and HCl's sticking on Si(001) and Ge(001), with zero-point terms added and the lowest of our mechanisms for each, r²SCAN+rVV10 was off by 0.33 eV on average (98% of their mean size), and too low in each. On the same structures the error was 0.26 eV (77%) in HSE06-D3(BJ), 0.21 eV (62%) in rev-vdW-DF2, 0.19 eV (57%) in RPBE. An apparent activation energy of sticking is only a rough measure of the saddle's energy from the gas.", "In 94 random steps of this kind, a second search with two to four times the tries found a path more than 0.1 eV lower, or one with no barrier, in 6, where barriers averaged 1.0 eV. Six slower ones hadn't ended, and neither search can find a mechanism that wasn't among its routes.", "On our structures, mostly of non-metals, VASP's single points repeated 133 of r²SCAN+rVV10's barriers to 0.008 eV on average (1% of their mean size), and 159 reaction energies to 0.012 eV (1%). A finer k-mesh moved such values by under 0.01 eV on average (under 1%), and by 0.17 eV at most.", "Energies are electronic ones, extrapolated to no smearing, with no zero-point, thermal or entropy terms and no spin–orbit coupling. They hold for this slab and coverage, and the slab's size wasn't varied for this case."], "reacting_bonds": {"site_and_mechanism": "SiHCl₂ goes to the Si atom and Cl to the Ga atom", "bonds_to_form": ["Si159–Si11", "Cl160–Ga12"], "bonds_to_break": ["Si159–Cl160"]}, "outcome": "One saddle was found on the path.", "values": [{"quantity": "barrier", "definition": "The energy of the saddle less that of the path's start.", "eV": {"r²SCAN+rVV10": 0.5, "HSE06-D3(BJ)": 0.5, "rev-vdW-DF2": 0.4, "RPBE": 0.58, "ωB97M-V on a cluster": 0.64}, "agreement": "The slab's 3 methods with dispersion span 0.10 eV, or 20% of r²SCAN+rVV10's value.", "zero_point_term_to_add_eV": {"r²SCAN+rVV10": -0.02}}, {"quantity": "saddle's energy from the gas", "definition": "The energy of the saddle less that of the reactants apart. It's negative where the saddle lies below the gas's level.", "eV": {"r²SCAN+rVV10": 0.06, "HSE06-D3(BJ)": -0.08, "rev-vdW-DF2": -0.01, "RPBE": 0.71, "ωB97M-V on a cluster": 0.12}, "agreement": "The slab's 3 methods with dispersion disagree on the sign, and span 0.14 eV. RPBE, without dispersion, has the same sign as r²SCAN+rVV10.", "zero_point_term_to_add_eV": {"r²SCAN+rVV10": -0.01}}, {"quantity": "reverse barrier", "definition": "The energy of the saddle less that of the path's end.", "eV": {"r²SCAN+rVV10": 1.44, "HSE06-D3(BJ)": 1.42, "rev-vdW-DF2": 1.44, "RPBE": 1.36, "ωB97M-V on a cluster": null}, "agreement": "The slab's 3 methods with dispersion span 0.02 eV, or 1% of r²SCAN+rVV10's value.", "zero_point_term_to_add_eV": {"r²SCAN+rVV10": -0.01}}, {"quantity": "largest rise", "definition": "Each method's own largest rise from one state to a later one, between the reactants and the products, among the states that it calculated. In r²SCAN+rVV10 it's from the path's start to the saddle.", "eV": {"r²SCAN+rVV10": 0.5, "HSE06-D3(BJ)": 0.5, "rev-vdW-DF2": 0.4, "RPBE": 0.71, "ωB97M-V on a cluster": 0.64}, "agreement": "The slab's 3 methods with dispersion span 0.10 eV, or 20% of r²SCAN+rVV10's value.", "zero_point_term_to_add_eV": {"r²SCAN+rVV10": -0.02}}, {"quantity": "adsorption energy", "definition": "The energy of the path's start less that of the reactants apart. It's negative where the gas binds, before it reacts. Only places near the reacting sites were searched.", "eV": {"r²SCAN+rVV10": -0.45, "HSE06-D3(BJ)": -0.58, "rev-vdW-DF2": -0.41, "RPBE": 0.13, "ωB97M-V on a cluster": -0.52}, "agreement": "The slab's 3 methods with dispersion agree on the sign, and span 0.17 eV, or 38% of r²SCAN+rVV10's value. RPBE, without dispersion, has the opposite sign to r²SCAN+rVV10.", "zero_point_term_to_add_eV": {"r²SCAN+rVV10": 0.01}}, {"quantity": "reaction energy", "definition": "The energy of the path's end less that of the reactants apart. It's negative where the step releases energy. The product is the minimum in which this path ends, and may not be the lowest.", "eV": {"r²SCAN+rVV10": -1.38, "HSE06-D3(BJ)": -1.5, "rev-vdW-DF2": -1.45, "RPBE": -0.64, "ωB97M-V on a cluster": null}, "agreement": "The slab's 3 methods with dispersion agree on the sign, and span 0.12 eV, or 9% of r²SCAN+rVV10's value. RPBE, without dispersion, has the same sign as r²SCAN+rVV10.", "zero_point_term_to_add_eV": {"r²SCAN+rVV10": -0.01}}], "rate_constants": {"about": "log₁₀ of rates in s⁻¹ over one saddle at one site, by harmonic transition-state theory. Each takes its method's energies, and r²SCAN+rVV10's quantum vibrations of the atoms that the zero-point terms cover, with those under 50 cm⁻¹ raised to that. The spread is that of the methods with dispersion. It isn't the whole error, since tunnelling, other paths, anharmonic motion and the other atoms' entropy are left out. None is given where a barrier is too low for the theory, or from a molecule that the method binds by under 3kT. They haven't been checked against measurements, and aren't rates of growth or etching.", "tables": [{"of": "From the gas over the saddle. It's for a free site and an ideal gas at 1 Torr, and holds while adsorbed molecules mostly desorb again. None is given where they would mostly fill the site.", "rates": [{"celsius": 400, "log10_per_second": {"r²SCAN+rVV10": 0.2, "HSE06-D3(BJ)": 1.3, "rev-vdW-DF2": 0.7, "RPBE": -4.7, "ωB97M-V on a cluster": -0.2}, "spread_in_decades": 1.5}, {"celsius": 600, "log10_per_second": {"r²SCAN+rVV10": 0.5, "HSE06-D3(BJ)": 1.3, "rev-vdW-DF2": 0.9, "RPBE": -3.2, "ωB97M-V on a cluster": 0.2}, "spread_in_decades": 1.1}, {"celsius": 800, "log10_per_second": {"r²SCAN+rVV10": 0.8, "HSE06-D3(BJ)": 1.4, "rev-vdW-DF2": 1.1, "RPBE": -2.3, "ωB97M-V on a cluster": 0.5}, "spread_in_decades": 0.9}, {"celsius": 1000, "log10_per_second": {"r²SCAN+rVV10": 1.0, "HSE06-D3(BJ)": 1.5, "rev-vdW-DF2": 1.2, "RPBE": -1.6, "ωB97M-V on a cluster": 0.7}, "spread_in_decades": 0.8}]}, {"of": "From the path's start over the saddle. The molecule can desorb instead, so this doesn't rank gases by how readily they react.", "rates": [{"celsius": 400, "log10_per_second": {"r²SCAN+rVV10": 8.4, "HSE06-D3(BJ)": 8.4, "rev-vdW-DF2": 9.1, "RPBE": null, "ωB97M-V on a cluster": 7.4}, "spread_in_decades": 1.7}, {"celsius": 600, "log10_per_second": {"r²SCAN+rVV10": 9.2, "HSE06-D3(BJ)": 9.2, "rev-vdW-DF2": 9.8, "RPBE": null, "ωB97M-V on a cluster": 8.4}, "spread_in_decades": 1.4}, {"celsius": 800, "log10_per_second": {"r²SCAN+rVV10": 9.8, "HSE06-D3(BJ)": 9.8, "rev-vdW-DF2": 10.2, "RPBE": null, "ωB97M-V on a cluster": 9.1}, "spread_in_decades": 1.1}, {"celsius": 1000, "log10_per_second": {"r²SCAN+rVV10": 10.1, "HSE06-D3(BJ)": 10.1, "rev-vdW-DF2": 10.5, "RPBE": null, "ωB97M-V on a cluster": 9.6}, "spread_in_decades": 0.9}]}, {"of": "Backwards from the path's end over the saddle.", "rates": [{"celsius": 400, "log10_per_second": {"r²SCAN+rVV10": 1.0, "HSE06-D3(BJ)": 1.2, "rev-vdW-DF2": 1.0, "RPBE": 1.7}, "spread_in_decades": 0.2}, {"celsius": 600, "log10_per_second": {"r²SCAN+rVV10": 3.5, "HSE06-D3(BJ)": 3.6, "rev-vdW-DF2": 3.5, "RPBE": 4.0}, "spread_in_decades": 0.1}, {"celsius": 800, "log10_per_second": {"r²SCAN+rVV10": 5.1, "HSE06-D3(BJ)": 5.1, "rev-vdW-DF2": 5.0, "RPBE": 5.4}, "spread_in_decades": 0.1}, {"celsius": 1000, "log10_per_second": {"r²SCAN+rVV10": 6.1, "HSE06-D3(BJ)": 6.2, "rev-vdW-DF2": 6.1, "RPBE": 6.4}, "spread_in_decades": 0.1}]}]}, "notes": ["HSE06-D3(BJ)'s values, and those on a cluster that build on them, are less sure, since the program warned of the path's end (gap may close).", "ωB97M-V on a cluster gave no energy for the path's end. A closed shell or a doublet on the cluster can't stand for the slab's spin."], "states": {"about": "All of these are r²SCAN+rVV10's, unless a key names another method. An atom's number is its place in the cell, and a bonded neighbour is any atom within about 1.3 times the sum of the covalent radii, which at a saddle can be a mere contact. Energies count from the surface before the step, with any arriving gas far away. An imaginary wavenumber is from DFT's curvature along a direction that the optimiser's model gave, so its size is a lower limit. Stiff vibrations are the harmonic ones above 1300 cm⁻¹, of the atoms around the reacting bonds alone. Bader's charges are left out where their basins were doubtful, and on a slab with covalent bonds between like atoms, where their signs can mislead. Löwdin's are on another scale, and are too positive by the electrons that their orbitals miss, as their mean shows. Atoms' moments are Hirshfeld's. A slab's gap and edges are those of the whole thin slab at its k-points, surface states and underside included, so they aren't the material's own. Those points omit Γ, so they can overstate even the slab's gap, and serve only to compare states. Where a molecule has no bound empty level, its LUMO is a state of its box. The dipole is the whole cell's, and is positive where its positive end is on top.", "in_order": [{"state": "the surface before the step", "is": "a minimum", "bonded_neighbours_Å": {"Si11": "Si27 2.34, Si23 2.34, Ga12 2.41", "Ga12": "Si28 2.36, Si24 2.36, Si11 2.41"}, "loewdin_charges_e": {"Si11": 0.01, "Ga12": 0.07, "mean of all atoms": 0.04}, "moments_muB": {"cell": 1.0, "Si11": 0.59}, "gap_eV": {"r²SCAN+rVV10": 1.13, "HSE06-D3(BJ)": 1.46}, "band_edges_from_the_vacuum_eV": {"r²SCAN+rVV10": {"highest_filled": -5.16, "lowest_empty": -4.03}, "HSE06-D3(BJ)": {"highest_filled": -5.34, "lowest_empty": -3.89}}, "dipole_e_Å": 0.26}, {"state": "the arriving gas", "is": "a molecule of SiHCl₃", "lengths_Å": {"Si159–Cl160": 2.03}, "stiff_vibrations_per_cm": [2303], "bonded_neighbours_Å": {"Si159": "H163 1.47, Cl162 2.03, Cl160 2.03, Cl161 2.03", "Cl160": "Si159 2.03"}, "loewdin_charges_e": {"Si159": 1.09, "Cl160": -0.22, "mean of all atoms": 0.07}, "homo_lumo_gap_eV": {"r²SCAN+rVV10": 7.45, "HSE06-D3(BJ)": 8.21}}, {"state": "the path's start", "is": "a minimum", "energy_eV": -0.45, "lengths_Å": {"Si159–Si11": 3.9, "Cl160–Ga12": 2.76, "Si159–Cl160": 2.07}, "stiff_vibrations_per_cm": [2307], "bonded_neighbours_Å": {"Si11": "Si23 2.34, Si27 2.34, Ga12 2.43", "Ga12": "Si24 2.36, Si28 2.36, Si11 2.43, Cl160 2.76", "Si159": "H163 1.46, Cl162 2.02, Cl161 2.02, Cl160 2.07", "Cl160": "Si159 2.07, Ga12 2.76"}, "loewdin_charges_e": {"Si11": -0.02, "Ga12": -0.01, "Si159": 1.07, "Cl160": -0.12, "mean of all atoms": 0.04}, "moments_muB": {"cell": 1.0, "Si11": 0.57}, "gap_eV": {"r²SCAN+rVV10": 1.16, "HSE06-D3(BJ)": 1.48}, "dipole_e_Å": 0.47}, {"state": "the saddle", "is": "a saddle", "energy_eV": 0.06, "lengths_Å": {"Si159–Si11": 2.63, "Cl160–Ga12": 2.46, "Si159–Cl160": 2.22}, "angles_deg": {"Cl160–Si159–Si11": 89, "Si159–Cl160–Ga12": 95}, "imaginary_wavenumber_per_cm": 65, "stiff_vibrations_per_cm": [2221], "bonded_neighbours_Å": {"Si11": "Si23 2.33, Si27 2.33, Si159 2.63, Ga12 2.46", "Ga12": "Si28 2.36, Si24 2.37, Si11 2.46, Cl160 2.46", "Si159": "H163 1.48, Cl161 2.09, Cl162 2.11, Cl160 2.22, Si11 2.63", "Cl160": "Si159 2.22, Ga12 2.46"}, "loewdin_charges_e": {"Si11": 0.04, "Ga12": 0.05, "Si159": 0.9, "Cl160": -0.12, "mean of all atoms": 0.04}, "moments_muB": {"cell": 1.0, "Si11": 0.29, "Cl162": 0.14, "Si159": 0.13, "Ga12": 0.11}, "gap_eV": {"r²SCAN+rVV10": 0.72, "HSE06-D3(BJ)": 1.08}, "dipole_e_Å": -0.1}, {"state": "the path's end", "is": "a minimum", "energy_eV": -1.38, "lengths_Å": {"Si159–Si11": 2.33, "Cl160–Ga12": 2.18, "Si159–Cl160": 4.47}, "stiff_vibrations_per_cm": [2240], "bonded_neighbours_Å": {"Si11": "Si159 2.33, Si27 2.35, Si23 2.35, Ga12 2.45", "Ga12": "Cl160 2.18, Si11 2.45, Si28 2.49, Si24 2.50", "Si159": "H163 1.48, Cl162 2.07, Cl161 2.07, Si11 2.33", "Cl160": "Ga12 2.18"}, "loewdin_charges_e": {"Si11": -0.08, "Ga12": 0.14, "Si159": 0.8, "Cl160": -0.29, "mean of all atoms": 0.04}, "moments_muB": {"cell": 1.0, "Si24": 0.15, "Si28": 0.14, "Ga12": 0.13}, "gap_eV": {"r²SCAN+rVV10": 0.3, "HSE06-D3(BJ)": 0.61}, "dipole_e_Å": -0.25}]}, "structures": {"about": "Positions in Å of the reacting groups and the atoms that hold them, with the vacuum along +z. The slab is periodic in its plane, so two bonded atoms may be printed a cell apart. The minima and saddles are r²SCAN+rVV10's.", "the path's start": "Si11 8.30 7.68 14.99; Ga12 10.73 7.69 14.78; Si23 7.76 5.76 13.78; Si24 11.47 5.68 13.78; Si27 7.76 9.61 13.78; Si28 11.47 9.70 13.79; Si159 10.10 7.52 18.45; Cl160 11.82 7.62 17.31; Cl161 10.65 7.09 20.35; Cl162 9.19 9.32 18.38; H163 9.25 6.46 17.90", "the saddle": "Si11 8.39 7.68 14.89; Ga12 10.85 7.71 14.85; Si23 7.75 5.73 13.78; Si24 11.47 5.67 13.81; Si27 7.77 9.63 13.77; Si28 11.47 9.71 13.77; Si159 8.64 7.34 17.49; Cl160 10.79 7.90 17.30; Cl161 8.79 7.39 19.57; Cl162 6.84 8.43 17.37; H163 8.53 5.89 17.23", "the path's end": "Si11 8.28 7.69 15.05; Ga12 10.73 7.69 15.15; Si23 7.77 5.77 13.79; Si24 11.45 5.76 13.73; Si27 7.77 9.60 13.79; Si28 11.45 9.61 13.74; Si159 7.15 7.70 17.09; Cl160 11.62 7.68 17.15; Cl161 5.93 9.36 17.22; Cl162 5.96 6.02 17.26; H163 8.01 7.73 18.30"}, "run_times": ["relaxations with the learned potential PET-MAD and D3(BJ) (158 atoms): 84 s on 8 vCPUs (Intel Xeon).", "search for the step's paths with the learned potential PET-MAD and D3(BJ) (163 atoms): 4,566 s on 16 vCPUs (AMD EPYC).", "r²SCAN+rVV10 relaxation in our DFT code, with the learned potential PET-MAD choosing the steps, 5 runs (158 to 163 atoms): 372 to 604 s each on 16 vCPUs (AMD EPYC, Intel Xeon).", "r²SCAN+rVV10 single point in our DFT code, with a search for lower electronic states, 8 runs (158 to 163 atoms): 190 to 420 s each on 16 vCPUs (AMD EPYC, Intel Xeon).", "r²SCAN+rVV10 relaxation of a molecule in our DFT code, with the learned potential PET-MAD choosing the steps (5 atoms): 15 s on 8 vCPUs (AMD EPYC).", "r²SCAN+rVV10 single point of a molecule in our DFT code, with a search for lower electronic states (5 atoms): 18 s on 8 vCPUs (AMD EPYC).", "r²SCAN+rVV10 search for saddles and their ends in our DFT code, with the learned potential PET-MAD choosing the steps (163 atoms): 4,076 s on 16 vCPUs (AMD EPYC).", "rev-vdW-DF2 single point of a molecule in our DFT code, with a search for lower electronic states (5 atoms): 12 s on 8 vCPUs (AMD EPYC).", "RPBE single point of a molecule in our DFT code, with a search for lower electronic states (5 atoms): 7 s on 8 vCPUs (AMD EPYC).", "HSE06-D3(BJ) single point of a molecule in our DFT code, with a search for lower electronic states (5 atoms): 16 s on 8 vCPUs (AMD EPYC).", "rev-vdW-DF2 single point in our DFT code, with a search for lower electronic states (158 atoms): 178 s on 16 vCPUs (AMD EPYC).", "RPBE single point in our DFT code, with a search for lower electronic states (158 atoms): 134 s on 16 vCPUs (AMD EPYC).", "HSE06-D3(BJ) single point in our DFT code, with a search for lower electronic states (158 atoms): 28 s on one H200.", "rev-vdW-DF2 single points on 3 structures in our DFT code, with a search for lower electronic states (163 atoms): 595 s on 16 vCPUs (AMD EPYC).", "RPBE single points on 3 structures in our DFT code, with a search for lower electronic states (163 atoms): 1,739 s on 16 vCPUs (Intel Xeon).", "HSE06-D3(BJ) single points on 3 structures in our DFT code, with a search for lower electronic states (163 atoms): 59 s on one H200.", "r²SCAN+rVV10 force constants by finite differences in our DFT code, 4 runs (158 to 163 atoms): 1,409 to 2,744 s each on 16 vCPUs (AMD EPYC, Intel Xeon).", "r²SCAN+rVV10 force constants by finite differences in our DFT code (5 atoms): 65 s on 8 vCPUs (AMD EPYC).", "single points of a molecule or a capped cluster in HSE06-D3(BJ), ωB97M-V, r²SCAN+rVV10, in a triple-zeta basis, in our DFT code, 4 runs (5 to 26 atoms): 5 to 127 s each on 8 vCPUs (AMD EPYC, Intel Xeon)."]}